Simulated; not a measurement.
{"formula": "Sr6RuIr2O12", "space_group": "C2/m", "property": "Bader charges", "method": {"name": "r²SCAN, with Bader's analysis of the density", "program": "our DFT code", "known_error": "In our tests on over 100 crystals, our DFT code's and VASP's mean charges of an element differed by 0.01 e in the median, and by about 0.3 e at most, in perchlorates, where our DFT code's match a calculation with all the electrons."}, "notes": ["Sites are numbered by element in the order of the structure's list, and are given only where an element's atoms differ by 0.05 e or more.", "A Bader charge is not an oxidation state: in a salt it's usually smaller, and in an alloy it also counts how the atoms share the space.", "Our own script averages the atoms' charges, and gives any maximum of the density on a bond between two like atoms of a non-metal or metalloid to those atoms.", "Electrons between the atoms, as in an electride, count as an atom's unless the density has a maximum there.", "The values leave out spin–orbit coupling.", "The remaining notes are on the crystal's structure and ground state.", "Without a U, r²SCAN can turn an insulating oxide or halide with moments into a metal.", "The magnetic orders were compared without spin–orbit coupling, which is strong on Ru and Ir, and can change which is lowest.", "r²SCAN can give a metal moments that are too large, or that the real one lacks, and can choose the wrong order."], "caution": "The crystal's structure or ground state is in some doubt; see the notes after the results.", "structure": {"cell": {"a": 16.554, "b": 5.518, "c": 6.918, "beta": 113.51}, "sites": [["Sr", "4i", 0.1188, 0, 0.7076], ["Sr", "4i", 0.2163, 0, 0.2921], ["Sr", "4i", 0.4511, 0, 0.7061], ["Ru", "2a", 0, 0, 0], ["Ir", "4i", 0.3343, 0, -0.0003], ["O", "4e", 0.25, 0.25, 0], ["O", "4i", 0.0536, 0, 0.3227], ["O", "4i", 0.2794, 0, 0.674], ["O", "4i", 0.3881, 0, 0.3254], ["O", "8j", 0.0825, 0.2485, 0.0002]], "relaxed_in": "r²SCAN", "starting_structure": "a calculated one from the Materials Project"}, "values": {"mean_charges_e": {"Sr": 1.6, "Ru": 1.88, "Ir": 1.75, "O": -1.25}, "charges_of_unlike_sites_e": {"O1": -1.18, "O2": -1.34, "O3": -1.33, "O4": -1.33, "O5": -1.16}, "mean_basin_volumes_Å3": {"Sr": 16.4, "Ru": 10.0, "Ir": 11.5, "O": 13.2}}, "ground_state": {"method": "r²SCAN", "program": "our DFT code", "energy_above_hull_meV_per_atom": 16, "magnetic_order": "ferromagnetic", "kind_of_order_is_decided_in_this_method": false}, "notes_on_the_results": {"notes": ["The remaining notes are on the crystal's structure and ground state.", "The magnetic order is undecided, since the lowest states are too close to rank with confidence."]}, "run_times": {"this_property": ["Our DFT code, r²SCAN single point with Bader charges (21 atoms, 360 k-points, spin-polarised): 92 s on 16 vCPUs (AMD EPYC)."]}}